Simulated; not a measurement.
{"formula": "SmTe", "space_group": "Fm-3m", "property": "the gap and the moments in a hybrid functional", "method": {"name": "a hybrid functional, starting from the crystal as relaxed in r²SCAN+U (U = 5 eV on Sm)", "program": "dft", "settings": {"hybrid": "PBE0"}, "run_in": "PBE0", "as_run": ["The DFT code calculated the crystal as relaxed in r²SCAN+U, with no atom moved and in its magnetic order, in PBE0, which has 25% exact exchange at every range, with the rest of exchange and correlation from PBE."], "in_general": "Bands and any moments are made self-consistent in the hybrid from the ground state's magnetic order, with atoms held and without spin–orbit coupling. The less a crystal screens, the more exact exchange it needs. In our tests against 125 nonmagnetic solids' measured gaps, HSE06 was mostly nearer where PBE0 gave under 5 eV, which averaged 0.5 too wide. PBE0 was nearer above. Beyond 6.5 eV both fell short. The DFT code gives the levels and the moments, and our own scripts find the band edges among them.", "caveats": ["Spin–orbit coupling, which is left out, may narrow this gap. In our tests on 257 tellurides, pooled over methods from PBE and r²SCAN to hybrids and G₀W₀, it took 0.2 eV off the gap in the median, and up to 0.6.", "Its ground states have the 4f electrons of Sm in the valence, without multiplets, so a moment is a spin moment alone. The real Sm²⁺ ion has no moment in its ground state, since its orbital moment cancels its spin. So the magnetic order here isn't real, though in our tests with r²SCAN+U it moved the gap by 0.5 eV."]}, "notes": ["The DFT code calculated the crystal as relaxed in r²SCAN+U, with no atom moved and in its magnetic order, in PBE0, which has 25% exact exchange at every range, with the rest of exchange and correlation from PBE."], "values": {"band_gap_by_PBE0_in_eV": 1.51}, "structure": {"cell": {"a": 6.65}, "sites": [["Sm", "4a", 0, 0, 0], ["Te", "4b", 0.5, 0.5, 0.5]], "relaxed_in": "r²SCAN+U (U = 5 eV on Sm)", "starting_structure": "a measured one from the Crystallography Open Database"}, "notes_on_the_results": {"notes": ["Band gap (PBE0): 1.51 eV, indirect. The least direct gap is 1.76 eV. That is in the zone of the magnetic cell, which is twice as large as the crystal's primitive cell and folds its bands. Spin–orbit coupling, which is left out, may narrow this gap. In our tests on 257 tellurides, pooled over methods from PBE and r²SCAN to hybrids and G₀W₀, it took 0.2 eV off the gap in the median, and up to 0.6. r²SCAN+U's own gap is 1.04 eV, and its least direct gap is 1.49 eV.", "Moments in PBE0: Sm 5.94 (5.95 before) μB, with a net moment of 0.00 μB per formula unit."]}, "run_times": {"this_calculation": ["PBE0 single point with band energies, stopped by an error, 2 runs (4 atoms, 49 k-points, bands at 3 k-points, spin-polarised): 66 to 83 s each on 16 vCPUs (AMD EPYC).", "PBEsol+U single point, 2 runs (4 atoms, 25 k-points, spin-polarised): 2 s each on 4 vCPUs (AMD EPYC).", "PBEsol+U search for the lowest filling of the orbitals (4 atoms, 25 k-points, spin-polarised, light settings): 6 s on 4 vCPUs (AMD EPYC).", "PBE0 single point with band energies (4 atoms, 49 k-points, bands at 3 k-points, spin-polarised): 96 s on 16 vCPUs (Intel Xeon).", "Together these used 66 vCPU-minutes."]}}